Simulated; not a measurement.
{"formula": "Ac2ScMoO6", "space_group": "P2_1/c", "property": "magnetic ground state among collinear orders", "method": {"name": "r²SCAN+U (U = 2.7 eV on Mo)", "program": "dft", "known_error": "On oxides and halides with a U in our tests, it told rightly whether a magnet has a net moment or is an antiferromagnet in 158 of 184, missed measured ordered moments by 0.3 μB on average, and gave an order to 10 of 11 that really have none."}, "notes": ["The moments are spins alone, and a site's is that within a sphere whose radius is about 0.4 of its atom's shortest bond. That holds only a third to three quarters of a 4d or 5d ion's spin.", "A label such as O1 counts that element's sites, in the structure's order.", "The values with spin–orbit coupling rest on a further run, with no atom moved and the spins started along c. All the others leave it out.", "The gap in r²SCAN+U may be too narrow, but a U on Mo or W can also open a gap in a crystal that is really a metal."], "caution": "Some of these results are doubtful; see the notes after them.", "values": {"magnetic_order": "antiferromagnetic", "kind_of_order_is_decided_in_this_method": true, "net_moment_μB_per_formula_unit": 0.0, "site_moments_μB": {"Mo": [1.71, -1.71], "O1": [0.03, -0.03], "O2": [0.03, -0.03]}, "with_spin_orbit": {"sizes_of_spin_moments_μB": {"Mo": 1.71}}, "without_it_on_the_same_k_points": {"sizes_of_spin_moments_μB": {"Mo": 1.71}}, "list_of_orders": [{"order": "the ground state's order (spins opposed in 4/5 of the Mo–Mo pairs at 5.82 Å and none at 5.85 Å)", "energy_meV_per_magnetic_atom": -9.2}, {"order": "spins opposed in 3/5 of the Mo–Mo pairs at 5.82 Å and all at 5.85 Å", "energy_meV_per_magnetic_atom": -8.9}, {"order": "spins opposed in 2/5 of the Mo–Mo pairs at 5.82 Å and all at 5.85 Å", "energy_meV_per_magnetic_atom": -7.8}, {"order": "spins opposed in 3/5 of the Mo–Mo pairs at 5.82 Å and none at 5.85 Å", "energy_meV_per_magnetic_atom": -7.0}, {"order": "parallel spins", "energy_meV_per_magnetic_atom": 0}]}, "structure": {"cell": {"a": 5.816, "b": 5.851, "c": 10.067, "beta": 125.18}, "sites": [["Sc", "2a", 0, 0, 0], ["Ac", "4e", 0.243, 0.0342, 0.7502], ["Mo", "2d", 0.5, 0, 0.5], ["O", "4e", 0.1673, 0.2149, 0.4562], ["O", "4e", 0.2428, 0.7114, 0.458], ["O", "4e", 0.3276, 0.0218, 0.2478]], "relaxed_in": "r²SCAN+U (U = 2.7 eV on Mo)", "starting_structure": "a calculated one from the Alexandria database"}, "ground_state": {"method": "r²SCAN+U", "program": "dft", "energy_above_hull_meV_per_atom": 0}, "notes_on_the_results": {"notes": ["By their coarse meshes of k-points, the list's energies can be several meV off.", "Spins are opposed in 4/5 of the Mo–Mo pairs at 5.82 Å and in none at 5.85 Å. The spins form alternating (001) layers, 4.1 Å apart.", "This is the lowest state found from nine collinear starts. The list's distances and energies, per Mo, are from rougher runs with fewer k-points, on the structure relaxed from parallel spins. With the full k-points, and relaxed only where that promised a gain, this state lies 9.2 meV per Mo below parallel spins. Relaxing this order promised next to no gain, so its structure is the one to which the parallel start relaxed. The list leaves out further states, from −4.9 up."]}}